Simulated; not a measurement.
{"formula": "InAl2Ge2", "space_group": "P-3m1", "property": "optical response and colour of a metal", "method": {"name": "r²SCAN", "program": "dft", "known_error": "In our tests on 21 metals, its reflectance near 633 nm missed the measured one by 4 percentage points in the median, but by 19 to 28 in copper, TiN and AuAl₂, and in an earlier test by 38 in VN."}, "notes": ["The spectrum is that of independent particles, without local fields or spin–orbit coupling. The free electrons' damping isn't calculated, but taken as 0.1 eV. The transitions between bands are smeared by 0.1 eV, and their lifetimes, which would smooth peaks and dips, are left out.", "A reflectance is a flat surface's at normal incidence, and the colour is that of its mirror reflection in daylight. They and ε are means over polarisations. The film is free-standing and has that mean ε, and the sunlight is AM1.5G. The sphere is far smaller than the wavelength, and a value for a range is a mean over photon energy.", "The lowest plasmon is taken as the first energy at which ε₁ rises through zero with an ε₂ under 2, or under 5 if that zero is sharp. The strongest peak of energy loss can lie far higher. Over 8 eV ε₁ often grazes zero, so the plasmon can be many eV wide, and another zero could have counted. Its energy hasn't been tested against measurement."], "values": {"unscreened_plasma_energy_of_free_electrons_eV": 4.93, "least_unscreened_plasma_energy_over_polarisations_eV": 4.87, "polarisation_of_plasmon_and_onset": "none, as they are those of the mean ε", "lowest_plasmon_eV": 14.28, "interband_onset_eV": null, "reflectance_percent": {"450 nm": 62, "550 nm": 63, "633 nm": 60, "650 nm": 58}, "permittivity_at_633_nm": {"ε1": 17, "ε2": 40}, "interband_ε2": {"0.5 eV": 15, "0.75 eV": 13, "1 eV": 23, "1.25 eV": 31, "1.5 eV": 23, "2 eV": 42, "3 eV": 23, "5 eV": 5.9}, "colour_CIELAB": {"L*": 83, "a*": -1, "b*": 0, "C*": 1}, "sunlight_absorbed_by_an_opaque_piece_percent": 41, "daylight_through_a_10_nm_film_percent": 10, "width_of_hyperbolic_range_eV": 0.0, "absorption_of_a_small_sphere_in_water_um2_per_um3": {"400 to 700 nm": 8.1, "700 to 1350 nm": 4.0}, "mean_interband_ε2_from_800_to_2500_nm": 22}, "structure": {"cell": {"a": 4.144, "c": 7.183}, "sites": [["In", "1a", 0, 0, 0], ["Al", "2d", "1/3", "2/3", 0.3804], ["Ge", "2d", "1/3", "2/3", 0.7478]], "relaxed_in": "r²SCAN", "starting_structure": "a calculated one from the Alexandria database"}, "ground_state": {"method": "r²SCAN", "program": "dft", "energy_above_hull_meV_per_atom": 52, "magnetic_order": "none"}, "notes_on_the_results": {"notes": ["The free electrons' plasma energy is 4.93 eV (5.0 across c and 4.9 along c). The mean ε₁ first rises through zero at 0.79 eV, but with an ε₂ of 19 that is too damped to count as a plasmon. The lowest zero that is sharp, or has little loss, is the plasmon at 14.28 eV.", "Up to 8 eV, the mean ε₂ of the transitions between bands has local peaks of 32 at 1.2 eV and 43 at 2.1 eV. It is already over 1 at 0.3 eV, the lowest energy that is looked at, so no onset is given. A clear window, in which it stays under 1 just above the plasmon, is looked for only where the plasmon lies under 5 eV.", "At 633 nm, depending on the polarisation, it reflects 58% across c and 64% along c, a contrast of 6 points.", "Between 0.5 and 5 eV, a small sphere of it in water absorbs with its most prominent peak at 0.86 eV, where its cross-section for each volume is 4.2 μm² per μm³ and ε is −2.1 + 17i for the polarisation that absorbs most. By 5 eV that cross-section has risen further, to 48. The sphere's plasmon needs ε₁ near −3.5 and a small ε₂.", "From 2.52 eV to 2.80 eV, ε₁ is negative for one polarisation and positive for another, and that is the widest of several such stretches. But to count as hyperbolic it has to be larger in size than ε₂ in both, and no such range is 0.05 eV wide. Within that stretch it comes nearest at 2.68 eV, where ε is 1.7 + 24i across c and −18 + 33i along c."]}, "run_times": {"this_property": ["r²SCAN single point with independent-particle optics (5 atoms, 648 k-points, 55 bands, k·p interpolation between the k-points): 34 s on 4 vCPUs (AMD EPYC)."]}}